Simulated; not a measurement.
{"material": "amorphous SiO₂/largely crystalline HfO₂ with an oxide layer of 75% Sn and 25% Sr", "family": "dipole layers between amorphous silica and largely crystalline hafnia", "design": {"dopant": "Sr", "codopant": "Sn", "share": 75}, "added_cations_1e14_per_cm2": {"Sn": 5.44, "Sr": 1.81}, "method": "Learned potentials made this structure. NEP89 quenched the two films, and PET-MAD relaxed them, and then, with every mass set to 25 u, melted the middle of the stack at 5000 K, held it at 3200 K for 4.5 ps, cooled it to 1400 K in 9 ps and then to 100 K, and relaxed it. r²SCAN at 500 eV (PAW, Γ point, dipole correction) then relaxed it for up to 12 steps, towards 0.12 eV/Å. Atoms tagged 0 stayed where the potentials put them, and those tagged 2 moved as one body. The undoped stacks' and crystalline oxides' values were calculated beforehand in the DFT code, with the same PAW files. A threshold shift is the vacuum step of a blank, which is the same stack with a layer of HfO₂, less this stack's.", "check_against_measurements": "This method missed its check: for six elements, differences between mean shifts were 0.32 V off, where 0.25 was allowed and predicting no change gives 0.44. That supports a large change's direction, and not its size. The other quantities are unchecked. No measured shift was compared for Sn. Measured with Sr alone, in other stacks: the most negative of five caps of unknown dose (Kirsch et al., Applied Physics Letters, 2008), whose shifts were 0.25 to 0.6 V in size (Sivasubramani et al., VLSI Symposium 2007).", "limits": "There is no silicon channel, gate metal or fixed charge, and the layer was put at the interface by hand. The potentials have no explicit long-range electrostatics. PET-MAD's energies favour large dipoles more than r²SCAN's do, so it probably exaggerates differences between layers. The slab's free faces can set its gap. The melt's height is fixed by an assumed volume for each oxide, which the added thickness mostly repeats.", "note": "This is one small glass. Its step scatters from glass to glass by 0.6 to 1.2 V, depending on the layer, so only the mean of many is a prediction. A state's shares are as the DFT code divides it among the atoms, and another division would give other shares.", "zero_of_the_shifts": "The blank only adds HfO₂ to HfO₂, which should shift nothing, yet its vacuum step lies 0.26 ± 0.05 V from that of the stack with no layer, for an unknown cause. So the zero of these shifts is unsure by about that much, and those from the blank were mostly more negative than the measured ones.", "threshold_shift_of_all_cells_V": {"mean": -0.288, "standard_error": 0.073, "cells": 123, "mean_from_the_stack_with_no_layer": -0.022}, "r2SCAN": {"vacuum_step_hafnia_less_silica_eV": 0.131, "slab_gap_eV": 2.681, "highest_filled_state_shares": {"O": 0.96, "Si": 0.0, "Hf": 0.04, "Sn": 0.0, "Sr": 0.0}, "lowest_empty_state_shares": {"O": 0.61, "Si": 0.02, "Hf": 0.05, "Sn": 0.29, "Sr": 0.03}, "threshold_shift_V": -1.129, "largest_force_left_eV_per_angstrom": 0.056, "dopants": {"Sn": {"effective_coordination_number": 5.13, "oxygen_bond_angstrom": 2.04, "share_of_its_oxygens_on_Si": 0.14, "share_of_its_oxygens_on_Hf": 0.59}, "Sr": {"effective_coordination_number": 4.42, "oxygen_bond_angstrom": 2.502, "share_of_its_oxygens_on_Si": 0.6, "share_of_its_oxygens_on_Hf": 0.2}}, "Si_O_Si_bridges": 46, "oxygens_on_one_Si": 4, "O_O_bonds": 0}, "structure_from_the_learned_potentials": {"cell_angstrom": [10.5, 10.5, 29.0], "elements": "O O Si Si Si Si O Si O O O Si O O O O O O O O Si Si Si Si O O O O O O O Si O O O O O O Si O Si O O O Si Si Si Si O O Si Si Si O O O Si O O O O O O Si Si Si O O O O O O Hf O O O Hf O Hf O O Hf Hf O Hf O O O O Hf O Hf Hf O O O O O O O O O O O O O O O O Hf O O Hf Hf O Hf O O O O Hf Hf Hf O Hf Hf Hf Hf O O O O O O Hf O O O O Hf Hf O O Hf Sn O O O O Sn O Sn O Sr Sn O Sr O O O O O O O Sn Sn", "tags": "0100001111100111010100100100001000100110110110111110111110110001001100001121112222212221222111221122212121111112122221121212122112112221121121211111111111111111111111", "positions_angstrom": [[1.488, 1.186, 6.847], [3.655, 1.365, 9.939], [5.208, 3.607, 6.191], [2.001, 6.512, 8.412], [0.108, 1.765, 7.541], [2.524, 10.424, 6.621], [0.233, 3.746, 11.089], [7.981, 0.999, 11.753], [3.428, 3.156, 11.759], [3.774, 0.698, 12.61], [6.911, 2.196, 11.944], [10.142, 4.735, 7.841], [2.964, 9.984, 8.14], [9.394, 8.712, 10.708], [4.726, 9.581, 10.078], [6.909, 8.119, 10.221], [0.076, 7.246, 5.047], [8.014, 10.498, 13.026], [6.92, 10.474, 6.059], [4.616, 7.245, 11.09], [5.449, 0.636, 6.393], [6.545, 5.991, 6.332], [4.123, 4.556, 11.436], [3.738, 6.014, 6.056], [5.057, 3.62, 7.807], [6.658, 3.835, 9.828], [7.717, 6.801, 5.576], [5.443, 2.107, 5.714], [2.614, 6.814, 5.223], [1.752, 9.341, 5.689], [2.242, 7.105, 9.898], [5.653, 4.68, 8.87], [9.348, 0.839, 7.032], [1.266, 7.563, 7.415], [0.088, 7.526, 13.228], [9.539, 5.99, 7.02], [3.376, 6.123, 7.641], [2.523, 8.137, 12.43], [9.49, 4.76, 10.709], [9.103, 8.836, 6.162], [5.534, 8.538, 10.975], [0.192, 1.792, 9.169], [10.342, 3.314, 7.061], [9.448, 1.597, 11.536], [6.832, 3.727, 11.43], [9.23, 7.217, 5.976], [3.137, 1.594, 11.466], [7.284, 9.064, 13.298], [4.396, 4.95, 9.88], [9.178, 4.556, 9.148], [0.244, 2.117, 10.754], [4.172, 0.146, 9.018], [3.016, 7.11, 11.345], [8.258, 4.434, 11.703], [8.116, 7.74, 12.76], [9.927, 6.231, 11.189], [9.57, 7.634, 11.974], [7.96, 9.428, 8.256], [1.517, 1.462, 11.447], [7.594, 0.15, 10.444], [6.523, 4.466, 5.765], [3.907, 4.44, 5.628], [3.986, 0.092, 5.873], [8.051, 9.209, 9.855], [1.427, 7.761, 5.799], [8.323, 10.082, 6.83], [5.604, 4.51, 12.159], [2.972, 5.578, 11.978], [5.176, 6.732, 5.865], [1.083, 5.178, 8.452], [6.45, 5.825, 7.983], [5.37, 0.556, 8.012], [7.898, 3.281, 20.118], [9.732, 3.957, 17.507], [7.515, 4.303, 22.131], [9.136, 0.339, 20.302], [7.085, 0.195, 16.024], [8.246, 8.316, 19.47], [7.516, 8.084, 23.509], [0.52, 6.837, 21.928], [4.016, 4.309, 22.14], [5.766, 5.42, 22.414], [4.014, 8.087, 23.515], [8.24, 6.81, 17.401], [5.766, 0.175, 22.422], [0.516, 4.308, 22.14], [9.265, 1.538, 23.902], [4.197, 3.449, 16.289], [2.265, 1.543, 23.91], [4.015, 2.839, 23.534], [5.766, 1.54, 23.9], [1.214, 7.7, 20.057], [7.386, 6.469, 19.272], [0.268, 6.671, 18.621], [2.266, 9.235, 23.946], [2.266, 3.987, 23.953], [1.617, 2.87, 19.272], [5.129, 6.51, 15.954], [9.262, 3.983, 23.951], [0.518, 9.562, 22.13], [4.008, 1.59, 21.947], [3.168, 6.951, 17.745], [2.264, 6.793, 23.893], [6.963, 1.842, 19.071], [7.514, 1.585, 21.945], [9.742, 2.834, 19.841], [9.007, 5.246, 20.209], [5.599, 7.429, 18.691], [9.434, 1.25, 15.357], [5.621, 3.108, 17.842], [1.805, 4.357, 17.194], [4.004, 6.838, 21.929], [7.495, 10.206, 19.262], [0.518, 8.085, 23.514], [5.768, 9.231, 23.941], [2.266, 0.181, 22.427], [7.516, 9.558, 22.123], [5.89, 9.067, 12.475], [7.094, 4.358, 18.574], [4.014, 9.562, 22.13], [9.638, 8.265, 17.788], [0.515, 2.838, 23.534], [3.879, 10.252, 19.479], [9.267, 6.788, 23.882], [0.44, 1.112, 19.665], [9.266, 5.419, 22.414], [2.265, 5.425, 22.418], [4.085, 6.332, 19.631], [5.731, 10.242, 20.269], [5.769, 3.985, 23.952], [0.381, 9.25, 19.116], [2.196, 0.363, 20.335], [5.764, 6.791, 23.88], [0.517, 1.59, 21.947], [7.516, 2.836, 23.53], [2.126, 5.699, 20.226], [5.839, 5.579, 20.401], [9.264, 9.228, 23.94], [3.619, 8.797, 15.136], [0.398, 4.509, 18.962], [9.267, 0.175, 22.423], [3.09, 8.292, 19.942], [7.514, 6.832, 21.926], [2.57, 2.495, 17.48], [8.904, 3.071, 16.027], [1.529, 10.072, 14.161], [8.634, 10.112, 17.461], [3.498, 9.75, 17.666], [6.139, 9.77, 17.466], [3.45, 5.393, 16.519], [7.248, 8.918, 14.895], [1.803, 8.065, 14.353], [4.198, 1.765, 18.486], [7.447, 6.338, 15.205], [0.6, 0.228, 15.872], [5.411, 0.561, 15.076], [0.681, 4.935, 13.547], [0.313, 8.726, 16.09], [0.861, 1.129, 17.649], [2.344, 1.446, 15.649], [9.048, 4.446, 14.664], [7.076, 2.338, 16.393], [2.156, 6.178, 14.965], [4.354, 4.666, 18.439], [3.557, 0.243, 14.527], [4.612, 8.244, 16.981]]}, "structure_after_r2SCAN": {"cell_angstrom": [10.5, 10.5, 29.0], "elements": "O O Si Si Si Si O Si O O O Si O O O O O O O O Si Si Si Si O O O O O O O Si O O O O O O Si O Si O O O Si Si Si Si O O Si Si Si O O O Si O O O O O O Si Si Si O O O O O O Hf O O O Hf O Hf O O Hf Hf O Hf O O O O Hf O Hf Hf O O O O O O O O O O O O O O O O Hf O O Hf Hf O Hf O O O O Hf Hf Hf O Hf Hf Hf Hf O O O O O O Hf O O O O Hf Hf O O Hf Sn O O O O Sn O Sn O Sr Sn O Sr O O O O O O O Sn Sn", "tags": "0100001111100111010100100100001000100110110110111110111110110001001100001121112222212221222111221122212121111112122221121212122112112221121121211111111111111111111111", "positions_angstrom": [[1.488, 1.186, 6.847], [3.639, 1.425, 9.832], [5.208, 3.607, 6.191], [2.001, 6.512, 8.412], [0.108, 1.765, 7.541], [2.524, 10.424, 6.621], [0.212, 3.801, 11.066], [7.97, 1.06, 11.723], [3.359, 3.252, 11.633], [3.848, 0.803, 12.441], [6.907, 2.247, 11.956], [10.142, 4.735, 7.841], [2.964, 9.984, 8.14], [9.39, 8.782, 10.659], [4.703, 9.602, 10.088], [6.898, 8.16, 10.208], [0.076, 7.246, 5.047], [8.028, 10.564, 12.995], [6.92, 10.474, 6.059], [4.631, 7.267, 11.09], [5.449, 0.636, 6.393], [6.545, 5.991, 6.332], [4.102, 4.638, 11.404], [3.738, 6.014, 6.056], [5.057, 3.62, 7.807], [6.63, 3.817, 9.826], [7.717, 6.801, 5.576], [5.443, 2.107, 5.714], [2.614, 6.814, 5.223], [1.752, 9.341, 5.689], [2.25, 7.134, 9.866], [5.653, 4.68, 8.87], [9.348, 0.839, 7.032], [1.266, 7.563, 7.415], [0.104, 7.697, 13.136], [9.539, 5.99, 7.02], [3.376, 6.123, 7.641], [2.503, 8.311, 12.269], [9.468, 4.815, 10.705], [9.103, 8.836, 6.162], [5.53, 8.571, 10.975], [0.174, 1.815, 9.155], [10.342, 3.314, 7.061], [9.433, 1.645, 11.49], [6.806, 3.768, 11.432], [9.23, 7.217, 5.976], [3.127, 1.683, 11.351], [7.278, 9.14, 13.266], [4.401, 5.016, 9.85], [9.165, 4.59, 9.139], [0.233, 2.176, 10.734], [4.172, 0.146, 9.018], [3.021, 7.192, 11.308], [8.214, 4.506, 11.665], [8.111, 7.82, 12.722], [9.9, 6.293, 11.169], [9.561, 7.717, 11.926], [7.96, 9.428, 8.256], [1.515, 1.511, 11.387], [7.562, 0.202, 10.422], [6.523, 4.466, 5.765], [3.907, 4.44, 5.628], [3.986, 0.092, 5.873], [8.031, 9.258, 9.849], [1.427, 7.761, 5.799], [8.323, 10.082, 6.83], [5.568, 4.55, 12.143], [2.965, 5.669, 11.961], [5.176, 6.732, 5.865], [1.083, 5.178, 8.452], [6.45, 5.825, 7.983], [5.37, 0.556, 8.012], [7.89, 3.662, 19.811], [9.737, 4.349, 17.206], [7.525, 4.698, 21.796], [9.152, 0.728, 19.981], [7.127, 0.482, 15.769], [8.255, 8.691, 19.173], [7.526, 8.479, 23.175], [0.531, 7.232, 21.593], [4.026, 4.704, 21.805], [5.776, 5.815, 22.079], [4.024, 8.482, 23.181], [8.27, 7.155, 17.145], [5.776, 0.571, 22.088], [0.526, 4.703, 21.805], [9.276, 1.933, 23.568], [4.232, 3.787, 15.984], [2.275, 1.938, 23.575], [4.026, 3.234, 23.199], [5.776, 1.935, 23.565], [1.237, 8.104, 19.738], [7.401, 6.842, 18.993], [0.28, 7.055, 18.326], [2.276, 9.63, 23.612], [2.276, 4.383, 23.618], [1.615, 3.259, 18.969], [5.15, 6.817, 15.692], [9.272, 4.378, 23.617], [0.529, 9.957, 21.795], [4.018, 1.985, 21.612], [3.186, 7.29, 17.457], [2.274, 7.188, 23.558], [6.953, 2.218, 18.79], [7.524, 1.98, 21.61], [9.73, 3.222, 19.526], [9.016, 5.635, 19.876], [5.615, 7.782, 18.384], [9.489, 1.562, 15.047], [5.632, 3.438, 17.555], [1.804, 4.7, 16.847], [4.014, 7.233, 21.595], [7.497, 10.572, 18.997], [0.528, 8.48, 23.18], [5.778, 9.626, 23.607], [2.276, 0.576, 22.093], [7.526, 9.953, 21.789], [5.888, 9.133, 12.449], [7.098, 4.72, 18.232], [4.024, 9.958, 21.795], [9.634, 8.62, 17.506], [0.526, 3.233, 23.2], [3.893, 10.624, 19.126], [9.277, 7.183, 23.547], [0.45, 1.497, 19.372], [9.276, 5.814, 22.079], [2.275, 5.82, 22.084], [4.09, 6.681, 19.331], [5.726, 10.618, 19.955], [5.779, 4.38, 23.618], [0.387, 9.631, 18.802], [2.219, 0.736, 19.988], [5.774, 7.186, 23.546], [0.528, 1.985, 21.612], [7.526, 3.231, 23.196], [2.13, 6.078, 19.899], [5.854, 5.927, 20.072], [9.274, 9.624, 23.605], [3.668, 9.053, 14.861], [0.394, 4.898, 18.676], [9.277, 0.57, 22.088], [3.116, 8.668, 19.603], [7.524, 7.227, 21.591], [2.572, 2.868, 17.196], [8.934, 3.333, 15.799], [1.565, 10.362, 13.932], [8.658, 10.48, 17.183], [3.498, 10.108, 17.296], [6.144, 10.17, 17.244], [3.486, 5.723, 16.248], [7.216, 9.05, 14.853], [1.798, 8.363, 14.189], [4.19, 2.095, 18.17], [7.444, 6.467, 15.063], [0.632, 0.56, 15.605], [5.467, 0.841, 14.808], [0.767, 5.099, 13.534], [0.342, 9.057, 15.829], [0.849, 1.532, 17.341], [2.366, 1.795, 15.362], [9.059, 4.676, 14.416], [7.101, 2.627, 16.111], [2.2, 6.502, 14.762], [4.337, 4.986, 18.15], [3.6, 0.511, 14.377], [4.64, 8.568, 16.7]]}, "run_times": ["melt and quench of 2 cells with the learned potential PET-MAD, 64 runs (166 atoms): 2,169 to 5,450 s each on 4 vCPUs (AMD EPYC, Intel Xeon).", "r²SCAN relaxation, 127 runs (166 atoms): 110 to 1,096 s each on 16 vCPUs (AMD EPYC, Intel Xeon).", "HSE06 single point, 4 runs (166 atoms): 696 to 1,161 s each on 16 vCPUs (Intel Xeon)."]}